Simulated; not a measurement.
{"material": "amorphous Ta₁O₁.₈₂N₀.₄₅ on 4H-SiC", "family": "amorphous insulators on GaN and silicon carbide", "design": {"channel": "4H-SiC", "host": "Ta", "guest": null, "share": 0.2, "nitrogen": 0.2}, "what": "one periodic stack of amorphous Ta₁O₁.₈₂N₀.₄₅ and 4H-SiC(0001), with two interfaces", "formula": "Ta29C120H24N15O62Si120", "method": "Quenched from the melt with the learned potential PET-MAD, and partly relaxed in r²SCAN with the channel's inner planes held. The barriers use this stack's line-up, HSE06 edges for the channel, and dielectric-dependent PBE0 edges for the vibrating glass. The channel is two mirrored halves, whose backs are capped with hydrogen and face each other across a gap.", "check_against_measurements": {"summary": "Barriers for holes were compared with 18 photoemission values from three groups, mostly of simple oxides on GaN. A change of insulator within one group's values was 0.63 eV off, against 1.03 eV for predicting no change, but among the metal oxides alone it was hardly better than predicting no change. Barriers for electrons failed the same check (1.6 eV off, no better than no change), and oxynitrides, the interface's own dipole and the other properties are unchecked.", "properties": {"barrier for holes": {"bar": "missed, with an error in a change of 0.63 eV, where 0.5 was allowed and predicting no change gives 1.03", "least_change_taken_as_resolved": "0.65 eV"}}, "failed": {"barrier for electrons": "an error in a change of 1.63 eV, against a bar of 0.50 and 1.60 for predicting no change"}}, "known_limit": "Against 12 measured cases on GaN and SiC, ten of this method's conduction edges were within about 0.8 eV, as often high as low. MgO's was about 3 eV too low, and that of an oxide of Al and Ti 1.5 eV too high. So a change in the barrier for electrons between insulators was no better than predicting none.", "caveats": ["By our own rule, a cell is partly crystallised if its cations' strongest Bragg peak is over half a perfect crystal's. Glassy ones have 0.15 to 0.4 of it, and some lie between.", "The hybrid's gaps of these glasses can miss those of real films by about 2 eV either way. Silica's is 9.9 eV against a measured 8.9 (Afanas'ev and Stesmans, 2000), and MgO's barriers on GaN are 2.3 eV for holes and 0.1 for electrons, against a measured 1.2 and 2.8 (Supardan and colleagues, 2019)."], "quench_ps": 13.8, "partly_crystallised": false, "strongest_bragg_peak_of_the_cations": 0.384, "barriers_ev": {"electrons": -0.234, "holes": 1.272}, "r2scan_gap_at_one_k_point_ev": 1.994, "largest_force_left_ev_angstrom": 0.112, "structure_from_learned_potential": {"lattice_angstrom": [[9.228, 5.328, 0.0], [-9.228, 5.328, 0.0], [0.0, 0.0, 44.724]], "sites_fractional": [["Si", 0.0006, 0.5051, 0.614], ["Si", 0.169, 0.8448, 0.6128], ["Si", 0.0035, 0.0113, 0.613], ["Si", 0.1694, 0.3376, 0.6137], ["Si", 0.3363, 0.6738, 0.6118], ["Si", 0.3371, 0.1758, 0.6127], ["Si", 0.5032, 0.5049, 0.6115], ["Si", 0.6668, 0.8391, 0.6127], ["Si", 0.4998, 0.0057, 0.6124], ["Si", 0.6703, 0.3384, 0.6121], ["Si", 0.8387, 0.6701, 0.6134], ["Si", 0.8309, 0.1685, 0.6129], ["C", 0.1673, 0.6729, 0.5998], ["C", 0.3353, 0.0074, 0.5981], ["C", 0.1704, 0.1738, 0.5984], ["C", 0.3343, 0.5047, 0.599], ["C", 0.5019, 0.839, 0.598], ["C", 0.5038, 0.3388, 0.5979], ["C", 0.6708, 0.673, 0.5995], ["C", 0.8336, 0.0042, 0.5985], ["C", 0.6676, 0.1707, 0.5983], ["C", 0.836, 0.5038, 0.5981], ["C", 0.0009, 0.8405, 0.5993], ["C", 0.0011, 0.3367, 0.6003], ["Si", 0.1664, 0.6678, 0.557], ["Si", 0.3336, 0.0013, 0.5564], ["Si", 0.1673, 0.1678, 0.5565], ["Si", 0.3331, 0.5003, 0.5566], ["Si", 0.5005, 0.8345, 0.5563], ["Si", 0.5006, 0.3338, 0.5562], ["Si", 0.6678, 0.6679, 0.5568], ["Si", 0.8332, 0.0006, 0.5565], ["Si", 0.6667, 0.1672, 0.5564], ["Si", 0.8337, 0.5005, 0.5564], ["Si", 1.0, 0.8346, 0.5569], ["Si", 0.9999, 0.3337, 0.5572], ["C", 0.1667, 0.5, 0.5425], ["C", 0.3333, 0.8333, 0.5425], ["C", 0.1667, 1.0, 0.5425], ["C", 0.3333, 0.3333, 0.5425], ["C", 0.5, 0.6667, 0.5425], ["C", 0.5, 0.1667, 0.5425], ["C", 0.6667, 0.5, 0.5425], ["C", 0.8333, 0.8333, 0.5425], ["C", 0.6667, 1.0, 0.5425], ["C", 0.8333, 0.3333, 0.5425], ["C", 0.0, 0.6667, 0.5425], ["C", 0.0, 0.1667, 0.5425], ["Si", 0.1667, 0.5, 0.5001], ["Si", 0.3333, 0.8333, 0.5001], ["Si", 0.1667, 1.0, 0.5001], ["Si", 0.3333, 0.3333, 0.5001], ["Si", 0.5, 0.6667, 0.5001], ["Si", 0.5, 0.1667, 0.5001], ["Si", 0.6667, 0.5, 0.5001], ["Si", 0.8333, 0.8333, 0.5001], ["Si", 0.6667, 1.0, 0.5001], ["Si", 0.8333, 0.3333, 0.5001], ["Si", 0.0, 0.6667, 0.5001], ["Si", 0.0, 0.1667, 0.5001], ["C", 0.1667, 0.6667, 0.486], ["C", 0.3333, 0.0, 0.486], ["C", 0.1667, 0.1667, 0.486], ["C", 0.3333, 0.5, 0.486], ["C", 0.5, 0.8333, 0.486], ["C", 0.5, 0.3333, 0.486], ["C", 0.6667, 0.6667, 0.486], ["C", 0.8333, 0.0, 0.486], ["C", 0.6667, 0.1667, 0.486], ["C", 0.8333, 0.5, 0.486], ["C", 0.0, 0.8333, 0.486], ["C", 0.0, 0.3333, 0.486], ["Si", 0.1667, 0.6667, 0.4438], ["Si", 0.3333, 0.0, 0.4438], ["Si", 0.1667, 0.1667, 0.4438], ["Si", 0.3333, 0.5, 0.4438], ["Si", 0.5, 0.8333, 0.4438], ["Si", 0.5, 0.3333, 0.4438], ["Si", 0.6667, 0.6667, 0.4438], ["Si", 0.8333, 0.0, 0.4438], ["Si", 0.6667, 0.1667, 0.4438], ["Si", 0.8333, 0.5, 0.4438], ["Si", 0.0, 0.8333, 0.4438], ["Si", 0.0, 0.3333, 0.4438], ["C", 1.0, 0.5, 0.4299], ["C", 0.1667, 0.8333, 0.4299], ["C", 0.0, 0.0, 0.4299], ["C", 0.1667, 0.3333, 0.4299], ["C", 0.3333, 0.6667, 0.4299], ["C", 0.3333, 0.1667, 0.4299], ["C", 0.5, 0.5, 0.4299], ["C", 0.6667, 0.8333, 0.4299], ["C", 0.5, 1.0, 0.4299], ["C", 0.6667, 0.3333, 0.4299], ["C", 0.8333, 0.6667, 0.4299], ["C", 0.8333, 0.1667, 0.4299], ["Si", 1.0, 0.5, 0.3875], ["Si", 0.1667, 0.8333, 0.3875], ["Si", 0.0, 0.0, 0.3875], ["Si", 0.1667, 0.3333, 0.3875], ["Si", 0.3333, 0.6667, 0.3875], ["Si", 0.3333, 0.1667, 0.3875], ["Si", 0.5, 0.5, 0.3875], ["Si", 0.6667, 0.8333, 0.3875], ["Si", 0.5, 1.0, 0.3875], ["Si", 0.6667, 0.3333, 0.3875], ["Si", 0.8333, 0.6667, 0.3875], ["Si", 0.8333, 0.1667, 0.3875], ["C", 0.1667, 0.6667, 0.3734], ["C", 0.3333, 0.0, 0.3734], ["C", 0.1667, 0.1667, 0.3734], ["C", 0.3333, 0.5, 0.3734], ["C", 0.5, 0.8333, 0.3734], ["C", 0.5, 0.3333, 0.3734], ["C", 0.6667, 0.6667, 0.3734], ["C", 0.8333, 0.0, 0.3734], ["C", 0.6667, 0.1667, 0.3734], ["C", 0.8333, 0.5, 0.3734], ["C", 0.0, 0.8333, 0.3734], ["C", 0.0, 0.3333, 0.3734], ["H", 0.1667, 0.6667, 0.3495], ["H", 0.3333, 0.0, 0.3495], ["H", 0.1667, 0.1667, 0.3495], ["H", 0.3333, 0.5, 0.3495], ["H", 0.5, 0.8333, 0.3495], ["H", 0.5, 0.3333, 0.3495], ["H", 0.6667, 0.6667, 0.3495], ["H", 0.8333, 0.0, 0.3495], ["H", 0.6667, 0.1667, 0.3495], ["H", 0.8333, 0.5, 0.3495], ["H", 0.0, 0.8333, 0.3495], ["H", 0.0, 0.3333, 0.3495], ["Si", 0.9975, 0.496, 0.0009], ["Si", 0.1637, 0.8294, 0.0003], ["Si", 0.9965, 0.998, 0.9991], ["Si", 0.1612, 0.3341, 0.9992], ["Si", 0.3317, 0.6694, 0.9997], ["Si", 0.3219, 0.1596, 0.996], ["Si", 0.497, 0.4989, 0.9993], ["Si", 0.6643, 0.8326, 0.0007], ["Si", 0.5018, 0.0011, 0.9996], ["Si", 0.6653, 0.3299, 0.9993], ["Si", 0.8308, 0.6652, 0.9997], ["Si", 0.8334, 0.1663, 0.0016], ["C", 0.1642, 0.6643, 0.0145], ["C", 0.3315, 0.9996, 0.0125], ["C", 0.163, 0.1665, 0.0128], ["C", 0.3311, 0.5004, 0.0128], ["C", 0.4978, 0.8334, 0.0142], ["C", 0.494, 0.3283, 0.0112], ["C", 0.664, 0.6636, 0.0145], ["C", 0.8322, 0.9983, 0.0142], ["C", 0.6657, 0.1661, 0.0149], ["C", 0.8307, 0.4987, 0.0134], ["C", 0.9978, 0.8319, 0.0135], ["C", 0.9985, 0.3321, 0.0155], ["Si", 0.1665, 0.6664, 0.0564], ["Si", 0.3332, 0.0006, 0.0555], ["Si", 0.1663, 0.1667, 0.0555], ["Si", 0.3331, 0.5002, 0.0557], ["Si", 0.4995, 0.8334, 0.0562], ["Si", 0.4983, 0.3318, 0.0551], ["Si", 0.6661, 0.6659, 0.0563], ["Si", 0.8335, 0.9997, 0.0563], ["Si", 0.6664, 0.1666, 0.0565], ["Si", 0.8326, 0.4997, 0.056], ["Si", 0.9994, 0.8331, 0.056], ["Si", 0.0, 0.3331, 0.0568], ["C", 0.1667, 0.5, 0.0703], ["C", 0.3333, 0.8333, 0.0703], ["C", 0.1667, 1.0, 0.0703], ["C", 0.3333, 0.3333, 0.0703], ["C", 0.5, 0.6667, 0.0703], ["C", 0.5, 0.1667, 0.0703], ["C", 0.6667, 0.5, 0.0703], ["C", 0.8333, 0.8333, 0.0703], ["C", 0.6667, 1.0, 0.0703], ["C", 0.8333, 0.3333, 0.0703], ["C", 0.0, 0.6667, 0.0703], ["C", 0.0, 0.1667, 0.0703], ["Si", 0.1667, 0.5, 0.1126], ["Si", 0.3333, 0.8333, 0.1126], ["Si", 0.1667, 1.0, 0.1126], ["Si", 0.3333, 0.3333, 0.1126], ["Si", 0.5, 0.6667, 0.1126], ["Si", 0.5, 0.1667, 0.1126], ["Si", 0.6667, 0.5, 0.1126], ["Si", 0.8333, 0.8333, 0.1126], ["Si", 0.6667, 1.0, 0.1126], ["Si", 0.8333, 0.3333, 0.1126], ["Si", 0.0, 0.6667, 0.1126], ["Si", 0.0, 0.1667, 0.1126], ["C", 0.1667, 0.6667, 0.1267], ["C", 0.3333, 0.0, 0.1267], ["C", 0.1667, 0.1667, 0.1267], ["C", 0.3333, 0.5, 0.1267], ["C", 0.5, 0.8333, 0.1267], ["C", 0.5, 0.3333, 0.1267], ["C", 0.6667, 0.6667, 0.1267], ["C", 0.8333, 0.0, 0.1267], ["C", 0.6667, 0.1667, 0.1267], ["C", 0.8333, 0.5, 0.1267], ["C", 0.0, 0.8333, 0.1267], ["C", 0.0, 0.3333, 0.1267], ["Si", 0.1667, 0.6667, 0.1689], ["Si", 0.3333, 0.0, 0.1689], ["Si", 0.1667, 0.1667, 0.1689], ["Si", 0.3333, 0.5, 0.1689], ["Si", 0.5, 0.8333, 0.1689], ["Si", 0.5, 0.3333, 0.1689], ["Si", 0.6667, 0.6667, 0.1689], ["Si", 0.8333, 0.0, 0.1689], ["Si", 0.6667, 0.1667, 0.1689], ["Si", 0.8333, 0.5, 0.1689], ["Si", 0.0, 0.8333, 0.1689], ["Si", 0.0, 0.3333, 0.1689], ["C", 1.0, 0.5, 0.1828], ["C", 0.1667, 0.8333, 0.1828], ["C", 0.0, 0.0, 0.1828], ["C", 0.1667, 0.3333, 0.1828], ["C", 0.3333, 0.6667, 0.1828], ["C", 0.3333, 0.1667, 0.1828], ["C", 0.5, 0.5, 0.1828], ["C", 0.6667, 0.8333, 0.1828], ["C", 0.5, 1.0, 0.1828], ["C", 0.6667, 0.3333, 0.1828], ["C", 0.8333, 0.6667, 0.1828], ["C", 0.8333, 0.1667, 0.1828], ["Si", 1.0, 0.5, 0.2252], ["Si", 0.1667, 0.8333, 0.2252], ["Si", 0.0, 0.0, 0.2252], ["Si", 0.1667, 0.3333, 0.2252], ["Si", 0.3333, 0.6667, 0.2252], ["Si", 0.3333, 0.1667, 0.2252], ["Si", 0.5, 0.5, 0.2252], ["Si", 0.6667, 0.8333, 0.2252], ["Si", 0.5, 1.0, 0.2252], ["Si", 0.6667, 0.3333, 0.2252], ["Si", 0.8333, 0.6667, 0.2252], ["Si", 0.8333, 0.1667, 0.2252], ["C", 0.1667, 0.6667, 0.2393], ["C", 0.3333, 0.0, 0.2393], ["C", 0.1667, 0.1667, 0.2393], ["C", 0.3333, 0.5, 0.2393], ["C", 0.5, 0.8333, 0.2393], ["C", 0.5, 0.3333, 0.2393], ["C", 0.6667, 0.6667, 0.2393], ["C", 0.8333, 0.0, 0.2393], ["C", 0.6667, 0.1667, 0.2393], ["C", 0.8333, 0.5, 0.2393], ["C", 0.0, 0.8333, 0.2393], ["C", 0.0, 0.3333, 0.2393], ["H", 0.1667, 0.6667, 0.2632], ["H", 0.3333, 0.0, 0.2632], ["H", 0.1667, 0.1667, 0.2632], ["H", 0.3333, 0.5, 0.2632], ["H", 0.5, 0.8333, 0.2632], ["H", 0.5, 0.3333, 0.2632], ["H", 0.6667, 0.6667, 0.2632], ["H", 0.8333, 0.0, 0.2632], ["H", 0.6667, 0.1667, 0.2632], ["H", 0.8333, 0.5, 0.2632], ["H", 0.0, 0.8333, 0.2632], ["H", 0.0, 0.3333, 0.2632], ["Ta", 0.175, 0.8132, 0.8224], ["O", 0.8538, 0.6564, 0.6492], ["O", 0.5096, 0.7182, 0.8427], ["N", 0.3427, 0.1881, 0.6511], ["O", 0.2444, 0.9645, 0.7934], ["Ta", 0.8691, 0.5327, 0.6799], ["O", 0.5053, 0.5112, 0.9621], ["O", 0.1644, 0.8198, 0.9639], ["O", 0.7423, 0.5719, 0.873], ["Ta", 0.1702, 0.2393, 0.6867], ["O", 0.3154, 0.9537, 0.8502], ["O", 0.7758, 0.7512, 0.8262], ["O", 0.8078, 0.1525, 0.6501], ["O", 0.6778, 0.4154, 0.8133], ["Ta", 0.2997, 0.0192, 0.6773], ["O", 0.4934, 0.494, 0.8111], ["O", 0.6701, 0.8221, 0.7323], ["O", 0.0462, 0.6953, 0.7908], ["O", 0.9594, 0.1389, 0.7046], ["O", 0.3272, 0.5508, 0.7718], ["N", 0.2033, 0.4162, 0.8328], ["O", 0.7845, 0.1357, 0.7506], ["N", 0.6755, 0.3339, 0.6509], ["Ta", 0.8416, 0.9881, 0.6755], ["O", 0.698, 0.0128, 0.916], ["O", 0.8368, 0.1738, 0.9654], ["O", 0.023, 0.788, 0.849], ["O", 0.3214, 0.861, 0.6958], ["O", 0.4156, 0.4197, 0.8675], ["Ta", 0.2077, 0.2994, 0.8773], ["Ta", 0.7472, 0.6945, 0.7239], ["Ta", 0.8649, 0.7787, 0.8702], ["O", 0.1484, 0.3455, 0.9629], ["Ta", 0.6257, 0.9494, 0.7518], ["O", 0.8635, 0.3022, 0.9155], ["Ta", 0.5833, 0.4437, 0.8484], ["O", 0.5897, 0.8521, 0.789], ["O", 0.1744, 0.3378, 0.6505], ["Ta", 0.3539, 0.5108, 0.7302], ["N", 0.1549, 0.3832, 0.7159], ["Ta", 0.0479, 0.3949, 0.9328], ["N", 0.4939, 0.0049, 0.6509], ["Ta", 0.7025, 0.8769, 0.8251], ["O", 0.2444, 0.9314, 0.9136], ["O", 0.8458, 0.8318, 0.6935], ["Ta", 0.3811, 0.0756, 0.8846], ["O", 0.0555, 0.1574, 0.8514], ["Ta", 0.9445, 0.6098, 0.7551], ["N", 0.627, 0.0087, 0.8531], ["Ta", 0.5778, 0.4334, 0.7777], ["Ta", 0.6657, 0.186, 0.8371], ["O", 0.4109, 0.814, 0.9025], ["N", 0.9722, 0.6529, 0.7127], ["O", 0.0719, 0.1779, 0.9139], ["O", 0.7482, 0.4645, 0.7567], ["Ta", 0.2594, 0.7685, 0.9331], ["Ta", 0.5163, 0.3717, 0.6769], ["O", 0.9984, 0.4833, 0.9649], ["Ta", 0.4229, 0.0755, 0.774], ["O", 0.5567, 0.5567, 0.7473], ["O", 0.2696, 0.7062, 0.8194], ["Ta", 0.3553, 0.5825, 0.8153], ["Ta", 0.6845, 0.1699, 0.9391], ["O", 0.8577, 0.0502, 0.8093], ["O", 0.5436, 0.1443, 0.9105], ["O", 0.5818, 0.1211, 0.7991], ["O", 0.5205, 0.0122, 0.9631], ["O", 0.8188, 0.6635, 0.9626], ["N", 0.2764, 0.1682, 0.892], ["O", 0.2865, 0.1391, 0.9594], ["O", 0.8675, 0.7478, 0.7569], ["N", 0.46, 0.9686, 0.7458], ["O", 0.6718, 0.3141, 0.9629], ["N", 0.4386, 0.255, 0.7636], ["O", 0.6488, 0.9971, 0.6964], ["O", 0.0013, 0.9933, 0.9624], ["O", 0.4212, 0.6718, 0.7064], ["N", 0.5466, 0.2498, 0.8581], ["O", 0.1137, 0.6024, 0.9177], ["O", 0.5088, 0.498, 0.6476], ["Ta", 0.6725, 0.1867, 0.6781], ["O", 0.9958, 0.4595, 0.7548], ["N", 0.6839, 0.5193, 0.6973], ["Ta", 0.601, 0.8755, 0.8889], ["O", 0.6439, 0.7207, 0.9028], ["O", 0.1767, 0.8768, 0.6488], ["N", 0.3702, 0.365, 0.7034], ["O", 0.5004, 0.1775, 0.6962], ["Ta", 0.4604, 0.8356, 0.6771], ["Ta", 0.9791, 0.2903, 0.7405], ["O", 0.0554, 0.2623, 0.7764], ["O", 0.6634, 0.8511, 0.6499], ["N", 0.6618, 0.8231, 0.9629], ["Ta", 0.1288, 0.046, 0.9285], ["O", 0.3265, 0.6858, 0.9629], ["O", 0.7941, 0.9147, 0.8666], ["O", 0.8751, 0.2996, 0.8313], ["N", 0.9979, 0.0385, 0.6506], ["O", 0.8318, 0.3317, 0.7006], ["Ta", 0.6633, 0.6764, 0.9439], ["O", 0.1831, 0.0664, 0.7007], ["Ta", 0.0135, 0.2477, 0.8192], ["O", 0.9723, 0.8731, 0.9047], ["O", 0.1867, 0.4351, 0.8997], ["O", 0.9941, 0.5088, 0.6504], ["O", 0.3525, 0.6916, 0.6481]]}, "structure_after_r2scan": {"lattice_angstrom": [[9.228, 5.328, 0.0], [-9.228, 5.328, 0.0], [0.0, 0.0, 44.724]], "sites_fractional": [["Si", 0.9992, 0.5016, 0.614], ["Si", 0.1669, 0.8388, 0.6125], ["Si", 0.0015, 0.0058, 0.6131], ["Si", 0.1671, 0.3333, 0.6137], ["Si", 0.3345, 0.6689, 0.6116], ["Si", 0.3332, 0.17, 0.6125], ["Si", 0.5007, 0.5004, 0.6112], ["Si", 0.6649, 0.8336, 0.6126], ["Si", 0.4974, 0.0001, 0.6126], ["Si", 0.6687, 0.3342, 0.612], ["Si", 0.8361, 0.6652, 0.6133], ["Si", 0.8292, 0.1639, 0.613], ["C", 0.166, 0.6688, 0.5997], ["C", 0.3333, 0.0028, 0.5983], ["C", 0.1674, 0.1694, 0.5984], ["C", 0.3323, 0.5005, 0.599], ["C", 0.5005, 0.8348, 0.5981], ["C", 0.5014, 0.3341, 0.598], ["C", 0.6688, 0.6685, 0.5995], ["C", 0.8319, 0.9999, 0.5988], ["C", 0.6657, 0.1661, 0.5985], ["C", 0.8344, 0.5001, 0.5981], ["C", 0.9991, 0.8359, 0.5994], ["C", 0.9991, 0.3332, 0.6006], ["Si", 0.1661, 0.667, 0.5568], ["Si", 0.3334, 0.0007, 0.5564], ["Si", 0.1668, 0.167, 0.5565], ["Si", 0.3327, 0.4996, 0.5565], ["Si", 0.5004, 0.8339, 0.5562], ["Si", 0.5002, 0.333, 0.5562], ["Si", 0.6675, 0.6673, 0.5567], ["Si", 0.8329, 0.9998, 0.5565], ["Si", 0.6664, 0.1664, 0.5564], ["Si", 0.8335, 0.4998, 0.5564], ["Si", 0.9997, 0.8339, 0.5568], ["Si", 0.9996, 0.3331, 0.5572], ["C", 0.1667, 0.5, 0.5425], ["C", 0.3333, 0.8333, 0.5425], ["C", 0.1667, 1.0, 0.5425], ["C", 0.3333, 0.3333, 0.5425], ["C", 0.5, 0.6667, 0.5425], ["C", 0.5, 0.1667, 0.5425], ["C", 0.6667, 0.5, 0.5425], ["C", 0.8333, 0.8333, 0.5425], ["C", 0.6667, 1.0, 0.5425], ["C", 0.8333, 0.3333, 0.5425], ["C", 0.0, 0.6667, 0.5425], ["C", 0.0, 0.1667, 0.5425], ["Si", 0.1667, 0.5, 0.5001], ["Si", 0.3333, 0.8333, 0.5001], ["Si", 0.1667, 1.0, 0.5001], ["Si", 0.3333, 0.3333, 0.5001], ["Si", 0.5, 0.6667, 0.5001], ["Si", 0.5, 0.1667, 0.5001], ["Si", 0.6667, 0.5, 0.5001], ["Si", 0.8333, 0.8333, 0.5001], ["Si", 0.6667, 1.0, 0.5001], ["Si", 0.8333, 0.3333, 0.5001], ["Si", 0.0, 0.6667, 0.5001], ["Si", 0.0, 0.1667, 0.5001], ["C", 0.1667, 0.6667, 0.486], ["C", 0.3333, 0.0, 0.486], ["C", 0.1667, 0.1667, 0.486], ["C", 0.3333, 0.5, 0.486], ["C", 0.5, 0.8333, 0.486], ["C", 0.5, 0.3333, 0.486], ["C", 0.6667, 0.6667, 0.486], ["C", 0.8333, 0.0, 0.486], ["C", 0.6667, 0.1667, 0.486], ["C", 0.8333, 0.5, 0.486], ["C", 0.0, 0.8333, 0.486], ["C", 0.0, 0.3333, 0.486], ["Si", 0.1667, 0.6667, 0.4438], ["Si", 0.3333, 0.0, 0.4438], ["Si", 0.1667, 0.1667, 0.4438], ["Si", 0.3333, 0.5, 0.4438], ["Si", 0.5, 0.8333, 0.4438], ["Si", 0.5, 0.3333, 0.4438], ["Si", 0.6667, 0.6667, 0.4438], ["Si", 0.8333, 0.0, 0.4438], ["Si", 0.6667, 0.1667, 0.4438], ["Si", 0.8333, 0.5, 0.4438], ["Si", 0.0, 0.8333, 0.4438], ["Si", 0.0, 0.3333, 0.4438], ["C", 1.0, 0.5, 0.4299], ["C", 0.1667, 0.8333, 0.4299], ["C", 0.0, 0.0, 0.4299], ["C", 0.1667, 0.3333, 0.4299], ["C", 0.3333, 0.6667, 0.4299], ["C", 0.3333, 0.1667, 0.4299], ["C", 0.5, 0.5, 0.4299], ["C", 0.6667, 0.8333, 0.4299], ["C", 0.5, 1.0, 0.4299], ["C", 0.6667, 0.3333, 0.4299], ["C", 0.8333, 0.6667, 0.4299], ["C", 0.8333, 0.1667, 0.4299], ["Si", 1.0, 0.5, 0.3875], ["Si", 0.1667, 0.8333, 0.3875], ["Si", 0.0, 0.0, 0.3875], ["Si", 0.1667, 0.3333, 0.3875], ["Si", 0.3333, 0.6667, 0.3875], ["Si", 0.3333, 0.1667, 0.3875], ["Si", 0.5, 0.5, 0.3875], ["Si", 0.6667, 0.8333, 0.3875], ["Si", 0.5, 1.0, 0.3875], ["Si", 0.6667, 0.3333, 0.3875], ["Si", 0.8333, 0.6667, 0.3875], ["Si", 0.8333, 0.1667, 0.3875], ["C", 0.1667, 0.6667, 0.3734], ["C", 0.3333, 0.0, 0.3734], ["C", 0.1667, 0.1667, 0.3734], ["C", 0.3333, 0.5, 0.3734], ["C", 0.5, 0.8333, 0.3734], ["C", 0.5, 0.3333, 0.3734], ["C", 0.6667, 0.6667, 0.3734], ["C", 0.8333, 0.0, 0.3734], ["C", 0.6667, 0.1667, 0.3734], ["C", 0.8333, 0.5, 0.3734], ["C", 0.0, 0.8333, 0.3734], ["C", 0.0, 0.3333, 0.3734], ["H", 0.1667, 0.6667, 0.3495], ["H", 0.3333, 0.0, 0.3495], ["H", 0.1667, 0.1667, 0.3495], ["H", 0.3333, 0.5, 0.3495], ["H", 0.5, 0.8333, 0.3495], ["H", 0.5, 0.3333, 0.3495], ["H", 0.6667, 0.6667, 0.3495], ["H", 0.8333, 0.0, 0.3495], ["H", 0.6667, 0.1667, 0.3495], ["H", 0.8333, 0.5, 0.3495], ["H", 0.0, 0.8333, 0.3495], ["H", 0.0, 0.3333, 0.3495], ["Si", 1.0, 0.4979, 0.0014], ["Si", 0.1672, 0.8299, 0.0005], ["Si", 0.0001, 0.9973, 0.9989], ["Si", 0.1621, 0.3343, 0.999], ["Si", 0.3343, 0.6686, 0.0009], ["Si", 0.3262, 0.1611, 0.9968], ["Si", 0.4985, 0.4976, 0.9998], ["Si", 0.6659, 0.8314, 0.0007], ["Si", 0.5038, 0.0009, 0.9997], ["Si", 0.6676, 0.3299, 0.9999], ["Si", 0.8333, 0.6647, 0.0006], ["Si", 0.8341, 0.1649, 0.0024], ["C", 0.1666, 0.6649, 0.0149], ["C", 0.334, 1.0, 0.0128], ["C", 0.1651, 0.1672, 0.0125], ["C", 0.3325, 0.4992, 0.013], ["C", 0.5005, 0.8339, 0.0144], ["C", 0.4969, 0.3286, 0.0117], ["C", 0.6656, 0.6633, 0.0148], ["C", 0.8346, 0.9973, 0.014], ["C", 0.6667, 0.1655, 0.0152], ["C", 0.8325, 0.4983, 0.0139], ["C", 0.0006, 0.8316, 0.0136], ["C", 0.9996, 0.3324, 0.0153], ["Si", 0.1667, 0.6664, 0.0566], ["Si", 0.3338, 0.0005, 0.0556], ["Si", 0.1663, 0.1668, 0.0554], ["Si", 0.3331, 0.4997, 0.0559], ["Si", 0.5001, 0.8337, 0.0563], ["Si", 0.4989, 0.3318, 0.0553], ["Si", 0.6663, 0.6658, 0.0565], ["Si", 0.8339, 0.9992, 0.0562], ["Si", 0.6662, 0.1663, 0.0567], ["Si", 0.8329, 0.4995, 0.0563], ["Si", 1.0, 0.8331, 0.056], ["Si", 0.0002, 0.3332, 0.0568], ["C", 0.1667, 0.5, 0.0703], ["C", 0.3333, 0.8333, 0.0703], ["C", 0.1667, 1.0, 0.0703], ["C", 0.3333, 0.3333, 0.0703], ["C", 0.5, 0.6667, 0.0703], ["C", 0.5, 0.1667, 0.0703], ["C", 0.6667, 0.5, 0.0703], ["C", 0.8333, 0.8333, 0.0703], ["C", 0.6667, 1.0, 0.0703], ["C", 0.8333, 0.3333, 0.0703], ["C", 0.0, 0.6667, 0.0703], ["C", 0.0, 0.1667, 0.0703], ["Si", 0.1667, 0.5, 0.1126], ["Si", 0.3333, 0.8333, 0.1126], ["Si", 0.1667, 1.0, 0.1126], ["Si", 0.3333, 0.3333, 0.1126], ["Si", 0.5, 0.6667, 0.1126], ["Si", 0.5, 0.1667, 0.1126], ["Si", 0.6667, 0.5, 0.1126], ["Si", 0.8333, 0.8333, 0.1126], ["Si", 0.6667, 1.0, 0.1126], ["Si", 0.8333, 0.3333, 0.1126], ["Si", 0.0, 0.6667, 0.1126], ["Si", 0.0, 0.1667, 0.1126], ["C", 0.1667, 0.6667, 0.1267], ["C", 0.3333, 0.0, 0.1267], ["C", 0.1667, 0.1667, 0.1267], ["C", 0.3333, 0.5, 0.1267], ["C", 0.5, 0.8333, 0.1267], ["C", 0.5, 0.3333, 0.1267], ["C", 0.6667, 0.6667, 0.1267], ["C", 0.8333, 0.0, 0.1267], ["C", 0.6667, 0.1667, 0.1267], ["C", 0.8333, 0.5, 0.1267], ["C", 0.0, 0.8333, 0.1267], ["C", 0.0, 0.3333, 0.1267], ["Si", 0.1667, 0.6667, 0.1689], ["Si", 0.3333, 0.0, 0.1689], ["Si", 0.1667, 0.1667, 0.1689], ["Si", 0.3333, 0.5, 0.1689], ["Si", 0.5, 0.8333, 0.1689], ["Si", 0.5, 0.3333, 0.1689], ["Si", 0.6667, 0.6667, 0.1689], ["Si", 0.8333, 0.0, 0.1689], ["Si", 0.6667, 0.1667, 0.1689], ["Si", 0.8333, 0.5, 0.1689], ["Si", 0.0, 0.8333, 0.1689], ["Si", 0.0, 0.3333, 0.1689], ["C", 1.0, 0.5, 0.1828], ["C", 0.1667, 0.8333, 0.1828], ["C", 0.0, 0.0, 0.1828], ["C", 0.1667, 0.3333, 0.1828], ["C", 0.3333, 0.6667, 0.1828], ["C", 0.3333, 0.1667, 0.1828], ["C", 0.5, 0.5, 0.1828], ["C", 0.6667, 0.8333, 0.1828], ["C", 0.5, 1.0, 0.1828], ["C", 0.6667, 0.3333, 0.1828], ["C", 0.8333, 0.6667, 0.1828], ["C", 0.8333, 0.1667, 0.1828], ["Si", 1.0, 0.5, 0.2252], ["Si", 0.1667, 0.8333, 0.2252], ["Si", 0.0, 0.0, 0.2252], ["Si", 0.1667, 0.3333, 0.2252], ["Si", 0.3333, 0.6667, 0.2252], ["Si", 0.3333, 0.1667, 0.2252], ["Si", 0.5, 0.5, 0.2252], ["Si", 0.6667, 0.8333, 0.2252], ["Si", 0.5, 1.0, 0.2252], ["Si", 0.6667, 0.3333, 0.2252], ["Si", 0.8333, 0.6667, 0.2252], ["Si", 0.8333, 0.1667, 0.2252], ["C", 0.1667, 0.6667, 0.2393], ["C", 0.3333, 0.0, 0.2393], ["C", 0.1667, 0.1667, 0.2393], ["C", 0.3333, 0.5, 0.2393], ["C", 0.5, 0.8333, 0.2393], ["C", 0.5, 0.3333, 0.2393], ["C", 0.6667, 0.6667, 0.2393], ["C", 0.8333, 0.0, 0.2393], ["C", 0.6667, 0.1667, 0.2393], ["C", 0.8333, 0.5, 0.2393], ["C", 0.0, 0.8333, 0.2393], ["C", 0.0, 0.3333, 0.2393], ["H", 0.1667, 0.6667, 0.2632], ["H", 0.3333, 0.0, 0.2632], ["H", 0.1667, 0.1667, 0.2632], ["H", 0.3333, 0.5, 0.2632], ["H", 0.5, 0.8333, 0.2632], ["H", 0.5, 0.3333, 0.2632], ["H", 0.6667, 0.6667, 0.2632], ["H", 0.8333, 0.0, 0.2632], ["H", 0.6667, 0.1667, 0.2632], ["H", 0.8333, 0.5, 0.2632], ["H", 0.0, 0.8333, 0.2632], ["H", 0.0, 0.3333, 0.2632], ["Ta", 0.1691, 0.7879, 0.8227], ["O", 0.8477, 0.6498, 0.6494], ["O", 0.5013, 0.7008, 0.8407], ["N", 0.3339, 0.1773, 0.6514], ["O", 0.2455, 0.9441, 0.7948], ["Ta", 0.8588, 0.5199, 0.6791], ["O", 0.5073, 0.5052, 0.9626], ["O", 0.1747, 0.8233, 0.964], ["O", 0.7503, 0.5514, 0.8777], ["Ta", 0.1672, 0.2194, 0.685], ["O", 0.3109, 0.9304, 0.8507], ["O", 0.7434, 0.6987, 0.8327], ["O", 0.805, 0.1432, 0.6503], ["O", 0.6903, 0.4086, 0.8137], ["Ta", 0.2989, 0.0047, 0.6774], ["O", 0.5003, 0.4816, 0.8095], ["O", 0.6681, 0.7981, 0.7341], ["O", 0.0383, 0.677, 0.7899], ["O", 0.9569, 0.1256, 0.7044], ["O", 0.3285, 0.5359, 0.771], ["N", 0.2089, 0.3881, 0.8325], ["O", 0.7916, 0.1207, 0.7511], ["N", 0.675, 0.3288, 0.651], ["Ta", 0.839, 0.9727, 0.6761], ["O", 0.732, 0.0279, 0.9167], ["O", 0.8328, 0.1672, 0.9663], ["O", 0.0165, 0.7637, 0.849], ["O", 0.3205, 0.85, 0.6963], ["O", 0.4314, 0.4158, 0.8671], ["Ta", 0.2189, 0.2925, 0.8772], ["Ta", 0.7466, 0.6699, 0.7242], ["Ta", 0.8674, 0.7585, 0.8736], ["O", 0.1478, 0.3486, 0.9626], ["Ta", 0.6295, 0.9344, 0.7516], ["O", 0.8761, 0.3149, 0.9171], ["Ta", 0.602, 0.4517, 0.8477], ["O", 0.6014, 0.8436, 0.7896], ["O", 0.1699, 0.3282, 0.6506], ["Ta", 0.3573, 0.4974, 0.7295], ["N", 0.158, 0.36, 0.7163], ["Ta", 0.0624, 0.4157, 0.9328], ["N", 0.4909, 0.9965, 0.6514], ["Ta", 0.6988, 0.8515, 0.8268], ["O", 0.27, 0.9395, 0.9149], ["O", 0.8487, 0.8252, 0.6962], ["Ta", 0.3959, 0.0723, 0.8819], ["O", 0.0572, 0.1411, 0.8543], ["Ta", 0.9269, 0.5664, 0.757], ["N", 0.6391, 0.9969, 0.8531], ["Ta", 0.5918, 0.4206, 0.7765], ["Ta", 0.6742, 0.1766, 0.8363], ["O", 0.4401, 0.818, 0.9058], ["N", 0.9381, 0.6351, 0.7162], ["O", 0.0902, 0.1661, 0.9136], ["O", 0.7431, 0.3955, 0.758], ["Ta", 0.2839, 0.781, 0.9344], ["Ta", 0.5072, 0.3577, 0.675], ["O", 0.0041, 0.4931, 0.9652], ["Ta", 0.4225, 0.057, 0.775], ["O", 0.5456, 0.5233, 0.7446], ["O", 0.2532, 0.6715, 0.8199], ["Ta", 0.3544, 0.5593, 0.8143], ["Ta", 0.693, 0.1745, 0.9394], ["O", 0.8692, 0.0158, 0.8102], ["O", 0.5575, 0.1369, 0.909], ["O", 0.5841, 0.1035, 0.7996], ["O", 0.5223, 0.0103, 0.9628], ["O", 0.8221, 0.66, 0.9635], ["N", 0.2918, 0.1627, 0.8904], ["O", 0.2976, 0.1436, 0.96], ["O", 0.7978, 0.6532, 0.7648], ["N", 0.4618, 0.9499, 0.7469], ["O", 0.6749, 0.3143, 0.9632], ["N", 0.4409, 0.2384, 0.7661], ["O", 0.6473, 0.9846, 0.6971], ["O", 0.011, 0.9898, 0.9623], ["O", 0.4194, 0.6594, 0.7057], ["N", 0.5567, 0.2429, 0.8565], ["O", 0.1377, 0.6167, 0.9173], ["O", 0.5019, 0.4904, 0.6475], ["Ta", 0.6697, 0.1753, 0.6777], ["O", 0.0082, 0.4407, 0.7546], ["N", 0.6744, 0.5092, 0.6961], ["Ta", 0.6297, 0.8859, 0.8914], ["O", 0.6638, 0.7215, 0.9029], ["O", 0.1744, 0.8647, 0.649], ["N", 0.3678, 0.348, 0.7026], ["O", 0.4974, 0.1668, 0.6957], ["Ta", 0.4587, 0.8227, 0.6772], ["Ta", 0.9908, 0.2666, 0.7427], ["O", 0.0665, 0.2328, 0.7772], ["O", 0.6605, 0.8413, 0.6504], ["N", 0.663, 0.8149, 0.9628], ["Ta", 0.145, 0.0398, 0.9294], ["O", 0.333, 0.684, 0.9641], ["O", 0.8063, 0.9025, 0.8664], ["O", 0.8838, 0.2802, 0.83], ["N", 0.997, 0.0283, 0.6512], ["O", 0.8227, 0.3282, 0.6991], ["Ta", 0.667, 0.6685, 0.9444], ["O", 0.1815, 0.05, 0.7008], ["Ta", 0.0146, 0.2156, 0.8202], ["O", 0.9856, 0.8591, 0.906], ["O", 0.1944, 0.4256, 0.8999], ["O", 0.9916, 0.506, 0.6507], ["O", 0.3492, 0.6834, 0.6481]]}, "definitions": "The barrier for holes is the channel's valence edge less the insulator's, and that for electrons is the insulator's conduction edge less the channel's. By our own rule, the glass's valence edge passes over one filled level for every 20 anions, which in oxides usually puts it 0.2 to 0.7 eV under the highest, and with nitrogen can put it further. Its conduction edge passes over up to as many empty levels that are spread over fewer than ten atoms.", "run_times": ["r²SCAN and HSE06 on the channel's crystal (8 atoms): 8 s on 16 vCPUs (Intel Xeon).", "melt, quench and vibrations of the glass with PET-MAD, 6 runs (98 atoms): 875 to 1,927 s each on 4 vCPUs (AMD EPYC, Intel Xeon).", "r²SCAN relaxation of the glass in the DFT code, 6 runs (98 atoms): 231 to 606 s each on 16 vCPUs (AMD EPYC, Intel Xeon).", "levels of the glass in the DFT code, once with HSE06 and twice with dielectric-dependent PBE0, 6 runs (98 atoms): 158 to 317 s each on 16 vCPUs (AMD EPYC).", "melt and quench of the insulator on the channel with PET-MAD, 10 runs (274 atoms): 662 to 1,821 s each on 16 vCPUs (AMD EPYC, Intel Xeon).", "r²SCAN relaxation of the stack in the DFT code, 10 runs (370 atoms): 206 to 547 s each on 16 vCPUs (AMD EPYC, Intel Xeon)."]}